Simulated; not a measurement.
{"formula": "Y8Ge3PSe4", "space_group": "R-3m", "property": "plasma frequency and Fermi velocity", "method": {"name": "r²SCAN", "program": "The DFT code and BoltzTraP2 26.3.1", "known_error": "In our tests on 28 metals, its plasma frequencies missed the measured ones by 13% in the median and were mostly too high, most of all in the magnets Fe and FeSn, at 1.7 and 2.6 times the measured."}, "notes": ["BoltzTraP2 interpolated the bands from 146 irreducible k-points. The sums over the Fermi surface are at 300 K, without spin–orbit coupling. The plasma frequency is Drude's, unscreened. All electrons are taken to have one mean free path λ, which isn't calculated. Correlations that make electrons heavier are left out."], "structure": {"cell": {"a": 8.215, "c": 20.287}, "sites": [["Y", "6c", 0, 0, 0.2454], ["Y", "18h", 0.1665, 0.8335, 0.5776], ["Ge", "9d", 0.5, 0, 0.5], ["P", "3b", 0, 0, 0.5], ["Se", "3a", 0, 0, 0], ["Se", "9e", 0.5, 0, 0]], "relaxed_in": "r²SCAN", "starting_structure": "a calculated one from the Alexandria database"}, "values": {"plasma_frequency_eV": 2.83, "rms_fermi_velocity_1e5_m_per_s": 6.95, "resistivity_times_mean_free_path_1e-16_ohm_m2": 42.8, "lowest_plasma_frequency_eV": 2.74, "highest_plasma_frequency_eV": 2.88, "resistivity_times_mean_free_path_along_best_axis_1e-16_ohm_m2": 41.6, "resistivity_times_mean_free_path_along_worst_axis_1e-16_ohm_m2": 45.6}, "ground_state": {"method": "r²SCAN", "program": "dft", "energy_above_hull_meV_per_atom": 2, "magnetic_order": "none"}, "notes_on_the_results": {"notes": ["The plasma frequency is 2.88 eV in the ab plane and 2.74 along c, with a root mean square of 2.83. On their own k-mesh, these sums have 0.16 states per eV and atom at the Fermi level.", "The resistivity times λ is 41.6 × 10⁻¹⁶ Ω m² in the ab plane and 45.6 along c, with a harmonic mean of 42.8."]}, "run_times": {"this_property": ["r²SCAN single point with band energies, 5 runs (16 atoms, 5×5×5 k-mesh): from 10 s (bands at 32 k-points) to 42 s (bands at 320 k-points) on 16 vCPUs (AMD EPYC), summing to 2.1 min.", "BoltzTraP2, band interpolation and Boltzmann transport, 3 runs (16 atoms, 4 bands): from 3 s (146 irreducible k-points) to 4 s (65 irreducible k-points) on 4 vCPUs (Intel Xeon), summing to 11 s.", "Together these used 34 vCPU-minutes."]}}